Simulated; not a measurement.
{"material": "amorphous Zr₀.₆La₀.₄O₁.₈ on Si", "family": "amorphous insulators on silicon, germanium and other cubic channels", "design": {"channel": "Si", "host": "Zr", "guest": "La", "share": 0.4, "nitrogen": 0}, "what": "one periodic stack of amorphous Zr₀.₆La₀.₄O₁.₈ and Si(001), with two interfaces", "formula": "La16Zr24O88Si88", "method": "A stack is periodic, with two abrupt interfaces on Si(001), and has no native oxide, interlayer, hydrogen or fixed charge. The insulator has just enough extra anions to take the electrons of the faces' cut bonds. The insulator was melted and quenched between the faces by the learned potential PET-MAD, with every mass set to 25 u, under restraints that keep the channel whole, its back bonds free of anions, the anions apart and the film unpolarised. Then r²SCAN relaxed it for up to about eight steps at one k-point, with the channel's inner planes held, and lined up the two sides by the potentials at their atoms. The insulator's edges are medians over 6 cells of the glass alone, which PET-MAD quenched and r²SCAN relaxed. They are from PBE0 with 1/ε∞ of exact exchange, in one snapshot of PET-MAD's zero-point and 300 K vibrations. The channel's edges are HSE06's at r²SCAN's lattice, with the valence edge raised as spin–orbit coupling raises r²SCAN's. The code is our DFT code, but for the channel's lattice and spin–orbit shift and the glass's ε∞, which are VASP's.", "check_against_measurements": {"summary": "This method failed its check, against internal photoemission from one group on 12 channels and photoemission from seven groups on silicon. Between channels, a change in the insulator's conduction edge over the channel's valence edge was 0.68 eV off (root mean square), where 0.5 was allowed and predicting no change gives 0.70. A change of insulator was 0.69 eV off for electrons, against 0.64, and 0.87 for holes, against 0.92. Without silica, both were about twice as far off as predicting no change. Against internal photoemission, the conduction edges of insulators other than silica lay 0.5 eV too low on silicon, on average, and 0.5 eV too high on germanium. Barriers for holes were 0.7 eV too high on average, and Al₂O₃'s and HfO₂'s on silicon 0.9 to 2.3 eV too high. Nine of the alloy channels weren't compared, SiGe among them. The channel's gap, which the barrier for electrons subtracts, is unchecked, as are the density, the permittivity and the bonds.", "properties": {}}, "caveats": ["The potential feels no long-range field, and it sets where the ions near the interface end up, and so the interface's dipole. Melting eight pairs again in r²SCAN moved their mean barriers by up to 0.7 eV, and the standard errors leave that out.", "A stack has a gap if r²SCAN gives it over 0.3 eV at its one k-point. The others are averaged in, and the mean is unsound if they are the majority.", "By our own rule, a cell is partly crystallised if its cations' strongest Bragg peak is over half a perfect crystal's. Glassy ones have 0.15 to 0.4 of it, and some lie between.", "The hybrid's gaps of these glasses can miss those of real films by about 2 eV either way. Silica's is 9.9 eV against a measured 8.9 (Afanas'ev and Stesmans, 2000)."], "why_null": "On silicon, melts by this potential put the conduction edges of Al₂O₃, AlN and ZrO₂ 0.9 to 1.7 eV below those from internal photoemission, so such melts' barriers are left null where the cations are mostly Al or mostly Zr.", "against_photoemission": "This very pair wasn't compared. In the check's ZrO₂ on Si, the insulator's conduction edge over the channel's valence edge is 0.57 eV below the median of 3 series of measurements (whose values span 1.0 eV), and the barrier for holes is 0.30 eV above the median of 3 series of measurements (whose values span 0.6 eV). This design may miss by another amount.", "this_stack": {"electron_barrier_ev": null, "hole_barrier_ev": null, "r2scan_gap_at_one_k_point_ev": 1.186}, "mean_of_all_stacks": {"electron_barrier_ev": null, "hole_barrier_ev": null, "percent_with_a_gap": 100.0}, "partly_crystallised": false, "strongest_bragg_peak_of_the_cations": 0.227, "mean_atom_of_the_channel_faces": {"bonds_to_insulator_anions": 2.0, "bonds_to_insulator_cations": 0.0, "bonds_along_the_face": 0.0, "share_with_under_four_bonds": 0.0}, "largest_force_left_ev_angstrom": 0.093, "quench_ps": 13.8, "structure_from_learned_potential": {"lattice_angstrom": [[10.88, 0.0, 0.0], [0.0, 10.88, 0.0], [0.0, 0.0, 30.896]], "sites_fractional": [["Si", 0.0091, 0.0243, 0.4413], ["Si", 0.2263, 0.2207, 0.4478], ["Si", 0.0252, 0.5147, 0.4462], ["Si", 0.2324, 0.7264, 0.4391], ["Si", 0.5225, 0.0179, 0.4436], ["Si", 0.7231, 0.2269, 0.4338], ["Si", 0.5163, 0.5202, 0.4401], ["Si", 0.7313, 0.7189, 0.4418], ["Si", 0.1269, 0.3689, 0.4016], ["Si", 0.3733, 0.1219, 0.4008], ["Si", 0.1194, 0.8746, 0.3995], ["Si", 0.3771, 0.6262, 0.3952], ["Si", 0.6172, 0.3757, 0.3947], ["Si", 0.8741, 0.1245, 0.3937], ["Si", 0.6274, 0.8716, 0.3994], ["Si", 0.8771, 0.6145, 0.3993], ["Si", 0.0014, 0.2533, 0.3529], ["Si", 0.2485, 0.9976, 0.3545], ["Si", 0.9964, 0.7487, 0.3542], ["Si", 0.2497, 0.4955, 0.354], ["Si", 0.4921, 0.2477, 0.3529], ["Si", 0.7492, 0.9949, 0.3524], ["Si", 0.501, 0.7531, 0.3525], ["Si", 0.7506, 0.497, 0.3526], ["Si", 0.125, 0.125, 0.3081], ["Si", 0.375, 0.375, 0.3081], ["Si", 0.125, 0.625, 0.3081], ["Si", 0.375, 0.875, 0.3081], ["Si", 0.625, 0.125, 0.3081], ["Si", 0.875, 0.375, 0.3081], ["Si", 0.625, 0.625, 0.3081], ["Si", 0.875, 0.875, 0.3081], ["Si", 0.0, 0.0, 0.2641], ["Si", 0.25, 0.25, 0.2641], ["Si", 0.0, 0.5, 0.2641], ["Si", 0.25, 0.75, 0.2641], ["Si", 0.5, 0.0, 0.2641], ["Si", 0.75, 0.25, 0.2641], ["Si", 0.5, 0.5, 0.2641], ["Si", 0.75, 0.75, 0.2641], ["Si", 0.125, 0.375, 0.2201], ["Si", 0.375, 0.125, 0.2201], ["Si", 0.125, 0.875, 0.2201], ["Si", 0.375, 0.625, 0.2201], ["Si", 0.625, 0.375, 0.2201], ["Si", 0.875, 0.125, 0.2201], ["Si", 0.625, 0.875, 0.2201], ["Si", 0.875, 0.625, 0.2201], ["Si", 0.0, 0.25, 0.1761], ["Si", 0.25, 0.0, 0.1761], ["Si", 0.0, 0.75, 0.1761], ["Si", 0.25, 0.5, 0.1761], ["Si", 0.5, 0.25, 0.1761], ["Si", 0.75, 0.0, 0.1761], ["Si", 0.5, 0.75, 0.1761], ["Si", 0.75, 0.5, 0.1761], ["Si", 0.125, 0.125, 0.1321], ["Si", 0.375, 0.375, 0.1321], ["Si", 0.125, 0.625, 0.1321], ["Si", 0.375, 0.875, 0.1321], ["Si", 0.625, 0.125, 0.1321], ["Si", 0.875, 0.375, 0.1321], ["Si", 0.625, 0.625, 0.1321], ["Si", 0.875, 0.875, 0.1321], ["Si", 0.9982, 0.0023, 0.0869], ["Si", 0.2513, 0.2492, 0.0857], ["Si", 0.9994, 0.5015, 0.0877], ["Si", 0.2496, 0.751, 0.0905], ["Si", 0.5009, 0.0016, 0.0852], ["Si", 0.7532, 0.2456, 0.0884], ["Si", 0.5004, 0.4999, 0.0884], ["Si", 0.7471, 0.7532, 0.0857], ["Si", 0.1258, 0.3782, 0.0428], ["Si", 0.3784, 0.1301, 0.0389], ["Si", 0.1291, 0.8756, 0.0464], ["Si", 0.3789, 0.6339, 0.0471], ["Si", 0.6252, 0.3703, 0.0466], ["Si", 0.8753, 0.1249, 0.0406], ["Si", 0.6272, 0.8782, 0.0382], ["Si", 0.8727, 0.6257, 0.0428], ["Si", 0.9787, 0.2762, 0.9989], ["Si", 0.2673, 0.9783, 0.0002], ["Si", 0.0228, 0.7347, 0.003], ["Si", 0.2402, 0.5282, 0.0043], ["Si", 0.53, 0.2391, 0.9957], ["Si", 0.7345, 0.0231, 0.9925], ["Si", 0.4742, 0.7707, 0.9979], ["Si", 0.7573, 0.4801, 0.0027], ["Zr", 0.9895, 0.6063, 0.5543], ["O", 0.0047, 0.537, 0.6146], ["O", 0.1686, 0.2995, 0.6886], ["Zr", 0.4864, 0.5199, 0.9266], ["O", 0.9315, 0.2986, 0.6491], ["O", 0.7002, 0.5826, 0.7548], ["O", 0.1853, 0.7425, 0.715], ["O", 0.1102, 0.131, 0.6233], ["O", 0.2579, 0.3379, 0.8233], ["Zr", 0.2902, 0.8992, 0.7308], ["O", 0.2378, 0.5063, 0.7624], ["O", 0.1638, 0.5254, 0.672], ["Zr", 0.0807, 0.9239, 0.9139], ["Zr", 0.1534, 0.684, 0.7787], ["Zr", 0.0942, 0.3797, 0.6342], ["Zr", 0.7634, 0.203, 0.795], ["O", 0.3015, 0.4987, 0.9569], ["O", 0.4798, 0.0593, 0.7055], ["O", 0.8552, 0.7268, 0.578], ["La", 0.6361, 0.1808, 0.6718], ["La", 0.3249, 0.1633, 0.6613], ["O", 0.6272, 0.128, 0.9851], ["Zr", 0.2338, 0.7766, 0.5451], ["O", 0.1871, 0.8002, 0.8952], ["O", 0.4504, 0.5681, 0.6992], ["O", 0.6735, 0.0325, 0.8139], ["O", 0.1869, 0.969, 0.5579], ["O", 0.8286, 0.3841, 0.8244], ["O", 0.0651, 0.3749, 0.8775], ["O", 0.6807, 0.5297, 0.9613], ["O", 0.3993, 0.3893, 0.6444], ["O", 0.564, 0.9894, 0.6254], ["O", 0.0394, 0.7699, 0.5263], ["La", 0.4467, 0.8386, 0.8488], ["O", 0.1319, 0.0601, 0.8722], ["O", 0.2913, 0.7736, 0.4843], ["O", 0.0112, 0.8848, 0.6697], ["O", 0.4237, 0.6282, 0.8762], ["O", 0.6223, 0.6201, 0.4592], ["Zr", 0.8574, 0.3417, 0.529], ["O", 0.263, 0.2565, 0.4984], ["O", 0.788, 0.7575, 0.4888], ["O", 0.7588, 0.2165, 0.5698], ["O", 0.1893, 0.0225, 0.958], ["O", 0.0251, 0.2403, 0.9509], ["O", 0.9146, 0.993, 0.7661], ["O", 0.5285, 0.5179, 0.5774], ["La", 0.5642, 0.0587, 0.5498], ["O", 0.985, 0.7886, 0.9551], ["Zr", 0.5857, 0.971, 0.7517], ["La", 0.2195, 0.2388, 0.9006], ["O", 0.0009, 0.2425, 0.5534], ["La", 0.8191, 0.7689, 0.774], ["O", 0.9881, 0.4771, 0.4967], ["O", 0.7603, 0.6521, 0.8407], ["O", 0.8122, 0.5039, 0.5512], ["O", 0.4053, 0.1459, 0.8654], ["O", 0.2053, 0.3307, 0.5864], ["Zr", 0.755, 0.0103, 0.8765], ["O", 0.4515, 0.4641, 0.482], ["O", 0.6053, 0.2911, 0.8157], ["O", 0.144, 0.8716, 0.7893], ["Zr", 0.0278, 0.0212, 0.8159], ["Zr", 0.1206, 0.9407, 0.6216], ["O", 0.4544, 0.8152, 0.7104], ["O", 0.3548, 0.7072, 0.7896], ["La", 0.3474, 0.4436, 0.5444], ["O", 0.3717, 0.8764, 0.9848], ["O", 0.6256, 0.4553, 0.8835], ["La", 0.655, 0.6716, 0.5489], ["Zr", 0.5376, 0.2637, 0.8772], ["La", 0.8663, 0.3449, 0.9034], ["Zr", 0.9045, 0.1531, 0.6044], ["O", 0.4773, 0.9743, 0.4907], ["O", 0.7872, 0.9759, 0.9463], ["O", 0.3675, 0.1485, 0.5781], ["O", 0.2895, 0.9286, 0.6555], ["O", 0.8902, 0.6699, 0.6828], ["O", 0.6693, 0.4065, 0.6659], ["O", 0.9861, 0.6108, 0.7687], ["Zr", 0.2002, 0.161, 0.5536], ["O", 0.8862, 0.2903, 0.7483], ["O", 0.7862, 0.297, 0.4744], ["O", 0.3921, 0.3994, 0.8839], ["O", 0.8838, 0.1388, 0.8416], ["O", 0.5022, 0.5153, 0.7951], ["O", 0.1181, 0.118, 0.4593], ["Zr", 0.4622, 0.8464, 0.6397], ["O", 0.592, 0.8, 0.7889], ["O", 0.3916, 0.2901, 0.7262], ["O", 0.6385, 0.8678, 0.8821], ["O", 0.7102, 0.8718, 0.7173], ["La", 0.0523, 0.3891, 0.8021], ["O", 0.5953, 0.7065, 0.6344], ["Zr", 0.8821, 0.8771, 0.5322], ["O", 0.1329, 0.618, 0.4513], ["La", 0.9988, 0.128, 0.7136], ["O", 0.6862, 0.1365, 0.739], ["O", 0.6286, 0.1254, 0.4567], ["O", 0.2174, 0.0628, 0.7219], ["La", 0.7924, 0.8536, 0.6461], ["O", 0.5122, 0.6969, 0.9544], ["O", 0.6938, 0.1796, 0.8958], ["La", 0.7672, 0.707, 0.9155], ["Zr", 0.3426, 0.508, 0.8287], ["O", 0.1273, 0.6265, 0.9904], ["O", 0.8161, 0.0779, 0.6568], ["O", 0.7041, 0.9033, 0.5542], ["La", 0.3313, 0.1748, 0.7843], ["O", 0.194, 0.5932, 0.5491], ["O", 0.9316, 0.9902, 0.4843], ["O", 0.8631, 0.3763, 0.9867], ["O", 0.0983, 0.1691, 0.7866], ["La", 0.113, 0.594, 0.9087], ["Zr", 0.5104, 0.6656, 0.7528], ["Zr", 0.3077, 0.441, 0.7063], ["O", 0.13, 0.7573, 0.608], ["La", 0.8356, 0.4726, 0.7057], ["O", 0.94, 0.9734, 0.5881], ["Zr", 0.0665, 0.6852, 0.6645], ["Zr", 0.6824, 0.498, 0.8209], ["O", 0.4028, 0.9635, 0.7824], ["Zr", 0.5374, 0.512, 0.6421], ["O", 0.3945, 0.7958, 0.5812], ["O", 0.1683, 0.5867, 0.8366], ["O", 0.5, 0.3113, 0.9504], ["O", 0.911, 0.5577, 0.9127], ["O", 0.9255, 0.9092, 0.8696]]}, "structure_after_r2scan": {"lattice_angstrom": [[10.88, 0.0, 0.0], [0.0, 10.88, 0.0], [0.0, 0.0, 30.896]], "sites_fractional": [["Si", 0.0096, 0.0243, 0.4395], ["Si", 0.2276, 0.2204, 0.4463], ["Si", 0.0278, 0.5172, 0.4444], ["Si", 0.2338, 0.7288, 0.437], ["Si", 0.5249, 0.0207, 0.4424], ["Si", 0.7275, 0.2294, 0.4335], ["Si", 0.5206, 0.5211, 0.4379], ["Si", 0.7346, 0.7198, 0.4414], ["Si", 0.1287, 0.3697, 0.401], ["Si", 0.3749, 0.1229, 0.4001], ["Si", 0.1199, 0.8755, 0.3983], ["Si", 0.3788, 0.627, 0.3944], ["Si", 0.6212, 0.3764, 0.394], ["Si", 0.8751, 0.1257, 0.3929], ["Si", 0.6297, 0.8728, 0.3996], ["Si", 0.8784, 0.6161, 0.3986], ["Si", 0.0026, 0.2541, 0.3523], ["Si", 0.2494, 0.9988, 0.3539], ["Si", 0.9973, 0.7491, 0.3533], ["Si", 0.2506, 0.4965, 0.3533], ["Si", 0.4941, 0.2487, 0.3525], ["Si", 0.7496, 0.9957, 0.3519], ["Si", 0.503, 0.7544, 0.3522], ["Si", 0.7522, 0.4983, 0.3519], ["Si", 0.125, 0.125, 0.3081], ["Si", 0.375, 0.375, 0.3081], ["Si", 0.125, 0.625, 0.3081], ["Si", 0.375, 0.875, 0.3081], ["Si", 0.625, 0.125, 0.3081], ["Si", 0.875, 0.375, 0.3081], ["Si", 0.625, 0.625, 0.3081], ["Si", 0.875, 0.875, 0.3081], ["Si", 0.0, 0.0, 0.2641], ["Si", 0.25, 0.25, 0.2641], ["Si", 0.0, 0.5, 0.2641], ["Si", 0.25, 0.75, 0.2641], ["Si", 0.5, 0.0, 0.2641], ["Si", 0.75, 0.25, 0.2641], ["Si", 0.5, 0.5, 0.2641], ["Si", 0.75, 0.75, 0.2641], ["Si", 0.125, 0.375, 0.2201], ["Si", 0.375, 0.125, 0.2201], ["Si", 0.125, 0.875, 0.2201], ["Si", 0.375, 0.625, 0.2201], ["Si", 0.625, 0.375, 0.2201], ["Si", 0.875, 0.125, 0.2201], ["Si", 0.625, 0.875, 0.2201], ["Si", 0.875, 0.625, 0.2201], ["Si", 0.0, 0.25, 0.1761], ["Si", 0.25, 0.0, 0.1761], ["Si", 0.0, 0.75, 0.1761], ["Si", 0.25, 0.5, 0.1761], ["Si", 0.5, 0.25, 0.1761], ["Si", 0.75, 0.0, 0.1761], ["Si", 0.5, 0.75, 0.1761], ["Si", 0.75, 0.5, 0.1761], ["Si", 0.125, 0.125, 0.1321], ["Si", 0.375, 0.375, 0.1321], ["Si", 0.125, 0.625, 0.1321], ["Si", 0.375, 0.875, 0.1321], ["Si", 0.625, 0.125, 0.1321], ["Si", 0.875, 0.375, 0.1321], ["Si", 0.625, 0.625, 0.1321], ["Si", 0.875, 0.875, 0.1321], ["Si", 0.9982, 0.0022, 0.0871], ["Si", 0.2503, 0.2496, 0.086], ["Si", 0.9995, 0.5013, 0.0875], ["Si", 0.2492, 0.7511, 0.0901], ["Si", 0.4998, 0.002, 0.0856], ["Si", 0.7523, 0.2464, 0.0885], ["Si", 0.4999, 0.5003, 0.0885], ["Si", 0.7472, 0.7528, 0.0862], ["Si", 0.1247, 0.3768, 0.0422], ["Si", 0.3776, 0.1314, 0.0392], ["Si", 0.1291, 0.8774, 0.0458], ["Si", 0.3778, 0.6321, 0.0467], ["Si", 0.6247, 0.3721, 0.0467], ["Si", 0.8736, 0.1243, 0.0411], ["Si", 0.6245, 0.8766, 0.0393], ["Si", 0.8728, 0.6268, 0.0426], ["Si", 0.9759, 0.274, 0.999], ["Si", 0.2698, 0.979, 0.0], ["Si", 0.0236, 0.7352, 0.0029], ["Si", 0.2386, 0.5271, 0.0039], ["Si", 0.5291, 0.2409, 0.9964], ["Si", 0.7294, 0.0228, 0.9947], ["Si", 0.4728, 0.7698, 0.9981], ["Si", 0.7579, 0.4805, 0.0027], ["Zr", 0.9961, 0.6086, 0.5526], ["O", 0.0178, 0.5357, 0.6121], ["O", 0.1765, 0.299, 0.6882], ["Zr", 0.4855, 0.5198, 0.9266], ["O", 0.9441, 0.299, 0.6502], ["O", 0.7038, 0.58, 0.7546], ["O", 0.184, 0.7526, 0.7146], ["O", 0.121, 0.1303, 0.623], ["O", 0.2571, 0.3344, 0.8241], ["Zr", 0.318, 0.8909, 0.726], ["O", 0.2451, 0.5041, 0.7628], ["O", 0.1788, 0.5247, 0.6702], ["Zr", 0.0815, 0.9275, 0.9151], ["Zr", 0.1493, 0.6855, 0.7771], ["Zr", 0.105, 0.3789, 0.6325], ["Zr", 0.7742, 0.202, 0.7942], ["O", 0.297, 0.4964, 0.9559], ["O", 0.4826, 0.0445, 0.7055], ["O", 0.8642, 0.7287, 0.5778], ["La", 0.6394, 0.1802, 0.6711], ["La", 0.3312, 0.1579, 0.6632], ["O", 0.624, 0.1282, 0.9855], ["Zr", 0.2402, 0.7817, 0.5426], ["O", 0.1865, 0.8053, 0.8942], ["O", 0.4583, 0.5593, 0.6988], ["O", 0.6729, 0.0372, 0.816], ["O", 0.1933, 0.9707, 0.5567], ["O", 0.8322, 0.3853, 0.8243], ["O", 0.0705, 0.3799, 0.8799], ["O", 0.6833, 0.5298, 0.9606], ["O", 0.4237, 0.3651, 0.6491], ["O", 0.5746, 0.9893, 0.6239], ["O", 0.0446, 0.773, 0.5249], ["La", 0.4518, 0.8373, 0.8491], ["O", 0.1305, 0.0611, 0.8712], ["O", 0.2945, 0.779, 0.4816], ["O", 0.0149, 0.8852, 0.6671], ["O", 0.4181, 0.6275, 0.876], ["O", 0.6238, 0.6223, 0.4574], ["Zr", 0.8638, 0.3444, 0.5291], ["O", 0.2652, 0.2552, 0.4971], ["O", 0.794, 0.7544, 0.4883], ["O", 0.7673, 0.2158, 0.5692], ["O", 0.1958, 0.0267, 0.957], ["O", 0.0201, 0.2345, 0.951], ["O", 0.8923, 0.0369, 0.7697], ["O", 0.5256, 0.5135, 0.5776], ["La", 0.5763, 0.0627, 0.5477], ["O", 0.9859, 0.7896, 0.9548], ["Zr", 0.599, 0.9754, 0.7543], ["La", 0.2198, 0.2395, 0.9028], ["O", 0.0101, 0.2575, 0.5571], ["La", 0.83, 0.7615, 0.7773], ["O", 0.991, 0.48, 0.4949], ["O", 0.7621, 0.652, 0.8402], ["O", 0.8167, 0.5057, 0.5508], ["O", 0.4078, 0.1433, 0.8658], ["O", 0.2257, 0.3297, 0.5874], ["Zr", 0.7509, 0.0155, 0.8801], ["O", 0.4593, 0.4606, 0.4799], ["O", 0.6115, 0.2946, 0.8165], ["O", 0.0605, 0.8425, 0.7956], ["Zr", 0.012, 0.0229, 0.8192], ["Zr", 0.1261, 0.9407, 0.6204], ["O", 0.4705, 0.8019, 0.7035], ["O", 0.3481, 0.7299, 0.7796], ["La", 0.3485, 0.4501, 0.5404], ["O", 0.3717, 0.8759, 0.9839], ["O", 0.6245, 0.458, 0.8832], ["La", 0.6609, 0.6696, 0.5503], ["Zr", 0.539, 0.2642, 0.8767], ["La", 0.868, 0.3487, 0.9035], ["Zr", 0.9118, 0.1566, 0.6048], ["O", 0.4802, 0.98, 0.49], ["O", 0.7803, 0.9731, 0.9484], ["O", 0.3803, 0.143, 0.5767], ["O", 0.3007, 0.9244, 0.6525], ["O", 0.9013, 0.6672, 0.68], ["O", 0.6824, 0.4028, 0.6636], ["O", 0.9922, 0.592, 0.7644], ["Zr", 0.2147, 0.1614, 0.5541], ["O", 0.8951, 0.295, 0.7482], ["O", 0.7914, 0.2966, 0.4746], ["O", 0.393, 0.397, 0.8837], ["O", 0.8816, 0.1454, 0.8469], ["O", 0.5009, 0.5274, 0.7963], ["O", 0.1186, 0.1185, 0.4567], ["Zr", 0.473, 0.8438, 0.6347], ["O", 0.5966, 0.7988, 0.7882], ["O", 0.3881, 0.2806, 0.7311], ["O", 0.6359, 0.869, 0.883], ["O", 0.7244, 0.8752, 0.7202], ["La", 0.0546, 0.3888, 0.8025], ["O", 0.606, 0.7037, 0.6311], ["Zr", 0.8867, 0.8783, 0.5315], ["O", 0.1356, 0.6203, 0.4501], ["La", 0.0084, 0.1311, 0.7142], ["O", 0.678, 0.1479, 0.7399], ["O", 0.6306, 0.1286, 0.4552], ["O", 0.2217, 0.0474, 0.7226], ["La", 0.7997, 0.8532, 0.6472], ["O", 0.5115, 0.6955, 0.9544], ["O", 0.6915, 0.1842, 0.8994], ["La", 0.7707, 0.7109, 0.9168], ["Zr", 0.3412, 0.5014, 0.829], ["O", 0.1272, 0.627, 0.9899], ["O", 0.8229, 0.0817, 0.6571], ["O", 0.7081, 0.9004, 0.5525], ["La", 0.3237, 0.1618, 0.7873], ["O", 0.1983, 0.5978, 0.546], ["O", 0.9321, 0.9902, 0.4827], ["O", 0.8624, 0.3759, 0.9865], ["O", 0.0999, 0.163, 0.7874], ["La", 0.1165, 0.5985, 0.9082], ["Zr", 0.5182, 0.666, 0.7507], ["Zr", 0.3152, 0.4329, 0.7084], ["O", 0.1413, 0.7578, 0.6069], ["La", 0.8458, 0.4722, 0.7054], ["O", 0.947, 0.9786, 0.5864], ["Zr", 0.0773, 0.6835, 0.6628], ["Zr", 0.6828, 0.4959, 0.8207], ["O", 0.4123, 0.961, 0.7817], ["Zr", 0.5443, 0.5023, 0.6421], ["O", 0.405, 0.792, 0.5767], ["O", 0.1743, 0.5898, 0.8352], ["O", 0.4973, 0.3128, 0.9509], ["O", 0.9136, 0.562, 0.9119], ["O", 0.918, 0.9159, 0.8734]]}, "definitions": "The barrier for holes is the channel's valence edge less the insulator's, and that for electrons is the insulator's conduction edge less the channel's. By our own rule, the glass's valence edge passes over one filled level for every 20 anions, which in oxides usually puts it 0.2 to 0.7 eV under the highest, and with nitrogen can put it further. Its conduction edge passes over up to as many empty levels that are spread over fewer than ten atoms.", "run_times": ["r²SCAN and HSE06 on the channel's crystal in our DFT code (8 atoms): 26 s on 16 vCPUs (Intel Xeon).", "melt, quench and vibrations of the glass with PET-MAD, 6 runs (98 atoms): 708 to 824 s each on 4 vCPUs (Intel Xeon).", "r²SCAN relaxation of the glass in our DFT code, 6 runs (98 atoms): 171 to 575 s each on 16 vCPUs (AMD EPYC, Intel Xeon).", "levels of the glass in our DFT code, once with HSE06 and twice with dielectric-dependent PBE0, 6 runs (98 atoms): 228 to 655 s each on 16 vCPUs (AMD EPYC, Intel Xeon).", "melt and quench of the insulator on the channel with PET-MAD, 10 runs (216 atoms): 829 to 1,360 s each on 16 vCPUs (AMD EPYC, Intel Xeon).", "r²SCAN relaxation of the stack in our DFT code, 10 runs (216 atoms): 120 to 370 s each on 16 vCPUs (AMD EPYC, Intel Xeon)."]}